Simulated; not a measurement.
{"formula": "Ba2Pt4InAs3", "space_group": "P-4m2", "property": "optical response and colour of a metal", "method": {"name": "r²SCAN", "program": "dft", "known_error": "In our tests on 21 metals, its reflectance near 633 nm missed the measured one by 4 percentage points in the median, but by 19 to 28 in copper, TiN and AuAl₂, and in an earlier test by 38 in VN."}, "notes": ["The spectrum is that of independent particles, without local fields or spin–orbit coupling. The free electrons' damping isn't calculated, but taken as 0.1 eV. The transitions between bands are smeared by 0.1 eV, and their lifetimes, which would smooth peaks and dips, are left out.", "A reflectance is a flat surface's at normal incidence, and the colour is that of its mirror reflection in daylight. They and ε are means over polarisations. The film is free-standing and has that mean ε, and the sunlight is AM1.5G. The sphere is far smaller than the wavelength, and a value for a range is a mean over photon energy.", "The lowest plasmon is taken as the first energy at which ε₁ rises through zero with an ε₂ under 2, or under 5 if that zero is sharp. The strongest peak of energy loss can lie far higher. Over 8 eV ε₁ often grazes zero, so the plasmon can be many eV wide, and another zero could have counted. Its energy hasn't been tested against measurement."], "values": {"unscreened_plasma_energy_of_free_electrons_eV": 3.76, "least_unscreened_plasma_energy_over_polarisations_eV": 2.21, "polarisation_of_plasmon_and_onset": "across c", "lowest_plasmon_eV": 12.51, "interband_onset_eV": null, "reflectance_percent": {"450 nm": 36, "550 nm": 50, "633 nm": 53, "650 nm": 54}, "permittivity_at_633_nm": {"ε1": -3.1, "ε2": 14}, "interband_ε2": {"0.5 eV": 60, "0.75 eV": 46, "1 eV": 25, "1.25 eV": 19, "1.5 eV": 16, "2 eV": 13, "3 eV": 8.5, "5 eV": 7.1}, "plasmonic_quality_−ε1/ε2_at_633_nm": 0.22, "colour_CIELAB": {"L*": 76, "a*": -2, "b*": 14, "C*": 14}, "sunlight_absorbed_by_an_opaque_piece_percent": 45, "daylight_through_a_10_nm_film_percent": 36, "width_of_hyperbolic_range_eV": 0.0, "absorption_of_a_small_sphere_in_water_um2_per_um3": {"400 to 700 nm": 23, "700 to 1350 nm": 7.4}, "mean_interband_ε2_from_800_to_2500_nm": 32}, "structure": {"cell": {"a": 4.582, "c": 10.368}, "sites": [["Ba", "2g", 0, 0.5, 0.2437], ["Pt", "1a", 0, 0, 0], ["Pt", "1b", 0.5, 0.5, 0], ["Pt", "2g", 0, 0.5, 0.634], ["In", "1c", 0.5, 0.5, 0.5], ["As", "1d", 0, 0, 0.5], ["As", "2g", 0, 0.5, 0.8817]], "relaxed_in": "r²SCAN", "starting_structure": "a calculated one from the Alexandria database"}, "ground_state": {"method": "r²SCAN", "program": "dft", "energy_above_hull_meV_per_atom": 136, "magnetic_order": "none"}, "notes_on_the_results": {"notes": ["The free electrons' plasma energy is 3.76 eV (4.3 across c and 2.2 along c). The plasmon is given for light polarised across c, where the crystal conducts best. That polarisation's ε₁ first rises through zero at 1.58 eV, but with an ε₂ of 16 that is too damped to count as a plasmon. The lowest zero that is sharp, or has little loss, is the plasmon at 12.51 eV. By axis, the lowest plasmons are: none under 8 eV (a zero at 1.58 eV is too damped) across c and 2.55 eV (a zero at 0.16 eV is too damped) along c.", "Up to 8 eV, the mean ε₂ of the transitions between bands has a local peak of 7.8 at 5.6 eV. For light polarised across c, the ε₂ of the transitions between bands is already over 1 at 0.3 eV, the lowest energy that is looked at, so no onset is given. A clear window, in which it stays under 1 just above the plasmon, is looked for only where the plasmon lies under 5 eV.", "At 633 nm, by axis, ε is −1.4 + 13i across c and −6.7 + 16i along c. Depending on the polarisation, it reflects 49% across c and 60% along c, a contrast of 11 points.", "The absorption of a small sphere of it in water has no strong, clear peak between 0.5 and 5 eV. The sphere's plasmon needs ε₁ near −3.5 and a small ε₂.", "From 6.52 eV to 7.49 eV, ε₁ is negative for one polarisation and positive for another, and that is the widest of several such stretches. But to count as hyperbolic it has to be larger in size than ε₂ in both, and no such range is 0.05 eV wide. Within that stretch it comes nearest at 7.41 eV, where ε is −0.54 + 6.5i across c and 0.59 + 7.2i along c."]}, "run_times": {"this_property": ["r²SCAN single point with independent-particle optics (10 atoms, 294 k-points, 147-point k-mesh for the optics, 170 bands, k·p interpolation between the k-points): 1.7 min on 4 vCPUs (Intel Xeon)."]}}